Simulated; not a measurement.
{"formula": "ZrFe2P2", "space_group": "P-3m1", "property": "optical response and colour of a metal", "method": {"name": "r²SCAN", "program": "dft", "known_error": "In our tests on 21 metals, its reflectance near 633 nm missed the measured one by 4 percentage points in the median, but by 19 to 28 in copper, TiN and AuAl₂, and in an earlier test by 38 in VN."}, "notes": ["The spectrum is that of independent particles, without local fields or spin–orbit coupling. The free electrons' damping isn't calculated, but taken as 0.1 eV. The transitions between bands are smeared by 0.1 eV, and their lifetimes, which would smooth peaks and dips, are left out.", "A reflectance is a flat surface's at normal incidence, and the colour is that of its mirror reflection in daylight. They and ε are means over polarisations. The film is free-standing and has that mean ε, and the sunlight is AM1.5G. The sphere is far smaller than the wavelength, and a value for a range is a mean over photon energy.", "These are the figures of the magnetic order that is given, and can change much with that order. The plasma energy and colour can be far off if the moments are false. Its magnetic order, with its orbitals, has less symmetry than the structure, and so adds to any difference between polarisations. Domains, or warmth, would average that part out.", "The lowest plasmon is taken as the first energy at which ε₁ rises through zero with an ε₂ under 2, or under 5 if that zero is sharp. The strongest peak of energy loss can lie far higher. Over 8 eV ε₁ often grazes zero, so the plasmon can be many eV wide, and another zero could have counted. Its energy hasn't been tested against measurement.", "The remaining notes are on the crystal's structure and ground state.", "r²SCAN puts the magnetic metals Cr, Fe and Co too low in energy beside many of their compounds, so one that has been made can seem unstable, most of all where that element is among its competing phases.", "r²SCAN can give a metal moments that are too large, or that the real one lacks, and can choose the wrong order."], "caution": "The crystal's structure or ground state is in some doubt; see the notes after the results.", "values": {"unscreened_plasma_energy_of_free_electrons_eV": 2.62, "polarisation_of_plasmon_and_onset": "along c", "lowest_plasmon_eV": 20.11, "interband_onset_eV": null, "reflectance_percent": {"450 nm": 44, "550 nm": 44, "633 nm": 47, "650 nm": 48}, "permittivity_at_633_nm": {"ε1": 2.0, "ε2": 15}, "interband_ε2": {"0.5 eV": 53, "0.75 eV": 38, "1 eV": 30, "1.25 eV": 26, "1.5 eV": 25, "2 eV": 15, "3 eV": 14, "5 eV": 9.8}, "colour_CIELAB": {"L*": 73, "a*": 3, "b*": 1, "C*": 3}, "sunlight_absorbed_by_an_opaque_piece_percent": 48, "daylight_through_a_10_nm_film_percent": 31, "width_of_hyperbolic_range_eV": null, "absorption_of_a_small_sphere_in_water_um2_per_um3": {"400 to 700 nm": 15, "700 to 1350 nm": 5.7}, "mean_interband_ε2_from_800_to_2500_nm": 33}, "structure": {"cell": {"a": 3.761, "c": 6.033}, "sites": [["Zr", "1a", 0, 0, 0], ["Fe", "2d", "1/3", "2/3", 0.3551], ["P", "2d", "1/3", "2/3", 0.7324]], "relaxed_in": "r²SCAN", "starting_structure": "a guess, made by putting other elements into a known structure and scaling its cell"}, "ground_state": {"method": "r²SCAN", "program": "dft", "energy_above_hull_meV_per_atom": 55, "magnetic_order": "antiferromagnetic"}, "notes_on_the_results": {"notes": ["The free electrons' plasma energy is 2.62 eV (2.6 across c and 2.8 along c). The plasmon is given for light polarised along c, where the crystal conducts best. That polarisation's ε₁ first rises through zero at 1.28 eV, but with an ε₂ of 21 that is too damped to count as a plasmon. The lowest zero that is sharp, or has little loss, is the plasmon at 20.11 eV.", "For light polarised along c, the ε₂ of the transitions between bands is already over 1 at 0.3 eV, the lowest energy that is looked at, so no onset is given. A clear window, in which it stays under 1 just above the plasmon, is looked for only where the plasmon lies under 5 eV.", "At 633 nm, by axis, ε is 1.4 + 15i across c and 3.1 + 16i along c.", "The absorption of a small sphere of it in water has no strong, clear peak between 0.5 and 5 eV, but rises to 45 μm² per μm³ by 5 eV. The sphere's plasmon needs ε₁ near −3.5 and a small ε₂.", "From 0.52 eV to 1.33 eV, ε₁ is negative for one polarisation and positive for another, and that is the widest of several such stretches. But to count as hyperbolic it has to be larger in size than ε₂ in both, and no such range is 0.05 eV wide. Within that stretch it comes nearest at 1.00 eV, where ε is 7.3 + 31i across c and −7.2 + 30i along c.", "The order of its spins splits polarisations that the structure makes alike, so its contrast between polarisations and any hyperbolic range may owe something to that order, and aren't given as values.", "The remaining notes are on the crystal's structure and ground state.", "Another structure of this formula, one from OQMD in space group I4/mmm, lies 9 meV per atom below the crystal.", "In its magnetic order, a distortion strains the crystal by up to 0.4%, which is averaged out in the structure that is given."]}, "run_times": {"this_property": ["r²SCAN single point with independent-particle optics (10 atoms, 768 k-points, 132 bands, k·p interpolation between the k-points, spin-polarised): 2.7 min on 16 vCPUs (Intel Xeon)."]}}